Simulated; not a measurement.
{"formula": "Dy2OS2", "space_group": "P2_1/c", "property": "point defect", "of": {"defect": "S vacancy", "site": ["S", "4e", 0.4236, 0.2229, 0.4697]}, "method": {"name": "HSE06 supercell at one k-point, with the atoms held where r²SCAN left them after a search in PBEsol, and corrected for its size", "program": "VASP 6.6.1, with our DFT code for the band gap and the permittivities, and pydefect 0.10.1 for the correction", "known_error": "Seven anion vacancies' levels were 0.5 eV from measured ones on average."}, "notes": ["The remaining notes are on the crystal's structure and ground state.", "Dy is calculated as trivalent, with its 4f electrons held in the core, so their moment and levels are left out. Its PAW file is pslibrary's, regenerated with an added f projector that was set by agreement with VASP.", "The gap in r²SCAN is usually too narrow, but the 4f levels that are left out, above all Pr's and Tb's, can really lie inside a wide gap, and make the real one narrower still."], "caution": "Some of these results are doubtful; see the notes after them.", "values": {"host_band_gap_eV": 3.54, "stable_charges": [2, 1, 0], "further_charges_may_be_stable": true, "transition_levels": [{"charges": "+2/+1", "above_valence_band_eV": 2.16, "below_conduction_band_eV": 1.39}, {"charges": "+1/0", "above_valence_band_eV": 2.75, "below_conduction_band_eV": 0.79}]}, "structure": {"cell": {"a": 8.256, "b": 6.879, "c": 6.849, "beta": 99.44}, "sites": [["Dy", "4e", 0.0763, 0.1434, 0.3218], ["Dy", "4e", 0.3613, 0.5539, 0.2497], ["O", "4e", 0.1166, 0.0871, 0.6498], ["S", "4e", 0.1801, 0.6344, 0.5754], ["S", "4e", 0.4236, 0.2229, 0.4697]], "relaxed_in": "r²SCAN", "starting_structure": "a measured one from the Crystallography Open Database"}, "ground_state": {"method": "r²SCAN", "program": "our DFT code", "energy_above_hull_meV_per_atom": 9, "magnetic_order_without_4f_moments": "none"}, "notes_on_the_results": {"notes": ["Charges from +2 to 0 were calculated, in a supercell of 60 atoms whose images lie 9.7 Å apart. There, at one mean-value k-point, away from Γ, VASP relaxed seven defect structures with PBEsol, and then, with r²SCAN, the best at each charge that the defect held. A relaxation stops, often at its first step in the second functional, once it is predicted to gain under 4 meV more in the first or 8 meV in the second, and that gain is counted. One that runs out of steps may have up to 50 meV left. The size correction (after Kumagai and Oba) uses a static permittivity of 15.8 to 16.8 by axis. Of two sites it is on the one that is lowest at a charge of +2, by 0.02 eV in PBEsol. Its other charges were started only there, and on another site its levels may differ.", "VASP then ran HSE06 on three of the defect's structures and on the perfect cell, with the atoms held. Those are the states that were stable in r²SCAN or might become so, and the hybrid hasn't tested any other charge. The valence-band top is the perfect cell's highest level, moved by r²SCAN's step from its k-point to the true top, and the gap of 3.5 eV is HSE06's by our DFT code. The 4f electrons of Dy are held in the core, so any band edge, level or trapping that they would bring is left out.", "As the Fermi level rises through the gap, the defect's charge goes from +2 to +1, then 0. (+2/+1) lies 2.16 eV above the valence-band top and 1.39 eV below the conduction-band bottom. (+1/0) lies 2.75 eV above the valence-band top and 0.79 eV below the conduction-band bottom. No negative state was found to be stable in the gap.", "Counting from the valence-band top, the study from r²SCAN's energies, in the same gap, has (+2/+1) at 2.12 eV; (+1/0) at 2.75 eV.", "At a charge of +2, its 5 nearest Dy (at first 2.73 to 2.93 Å away) move about 0.2 Å outwards, its 2 nearest O (at first 3.14 to 3.33 Å away) move about 0.1 Å inwards, and its nearest S (at first 3.32 Å away) moves about 0.3 Å inwards. At a charge of +1, with one unpaired electron and 61% of the atoms' spin on three Dy, its 5 nearest Dy (at first 2.73 to 2.93 Å away) move about 0.1 Å outwards, its 2 nearest O (at first 3.14 to 3.33 Å away) move about 0.05 Å inwards, and its nearest S (at first 3.32 Å away) moves about 0.2 Å inwards. At a charge of 0, its 5 nearest Dy (at first 2.73 to 2.93 Å away) move by under 0.05 Å on average, its 2 nearest O (at first 3.14 to 3.33 Å away) move about 0.05 Å inwards, and its nearest S (at first 3.32 Å away) moves about 0.1 Å inwards.", "No run was made at a negative charge, since the search stops where PBEsol shows no level of the defect's own for more electrons, so such a state isn't ruled out.", "HSE06 often makes so wide a gap too narrow, by a few tenths of an eV or, in the widest, by over 2 eV, so levels may lie further from one edge or both than is given, and one just inside the true gap may be missed."]}, "run_times": {"this_property": ["Our DFT code, r²SCAN single point (20 atoms, 30 k-points): 12 s on 4 vCPUs (AMD EPYC).", "Our DFT code, HSE06 single point with band energies (20 atoms, 30 k-points, bands at 1 k-point): 2.5 min on 16 vCPUs (AMD EPYC).", "Our DFT code, r²SCAN single point with band energies (20 atoms, 54 k-points, bands at 4 k-points): 19 s on 4 vCPUs (AMD EPYC).", "Our DFT code, r²SCAN DFPT Γ-point phonons, permittivity and Born charges with their ground state (20 atoms, 30 k-points, 288-point k-mesh for the field's response in a reduced basis): 11 min on 16 vCPUs (AMD EPYC).", "pydefect, finite-size charge corrections, 9 runs: 2 to 3 s each on 4 vCPUs, summing to 22 s.", "Its runs, timed or not, include those on the perfect crystal, and the semilocal search for the defect's structures."]}}